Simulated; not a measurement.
{"formula": "ScNiIr", "space_group": "Imma", "property": "orbital make-up of the electronic states", "method": {"name": "r²SCAN, with Löwdin's projections of the states", "program": "our DFT code", "known_error": "In our tests on 61 crystals, our DFT code and VASP agreed within 0.05 eV on a centre and 1 point on a share nine times in ten, but another choice of orbitals often changes a share by 10 to 60% of itself, and typically moves a centre by 0.1 eV, or by 0.3 for an early metal's d and 0.7 for a metal's p."}, "notes": ["Our DFT code projects the states on free atoms' orbitals, made orthogonal by Löwdin's method, and our own script averages over energy, so counts and shares are approximate.", "A shell's centre is the mean energy of the middle 80% of its filled states, over all its element's atoms, and its marks are the means around their 10% and 90% points. Its count includes its share of the bonds, so a formally empty shell has one too.", "Energies are from the Fermi level, and states are counted down to −12 eV, or −17 for Sc 3d. A shell may have gaps between its marks, so its centre is a mean and needn't be a level. Weight in a distant band can pull a mark far out, and the centre too.", "Densities of states are of both spins, and are converged to about 5%, except beside narrow peaks and in dips. Those at the Fermi level are averaged over about 0.1 eV, so beside a steep edge they take in its tail.", "The rest of the states lies in shells that aren't named, such as most elements' outer s, or in no orbital, as between the atoms. Most metals' empty p shells aren't projected on, so their neighbours' counts and shares take in part of that weight.", "The d shell of Sc is wide enough to take in part of the neighbours' states, so its weight in the filled states and at the Fermi level can be too high.", "These states are calculated without spin–orbit coupling, which would split Ir 5d."], "values": {"filled_shells": {"Sc 3d": {"electrons_per_atom": 1.9, "centre_eV": -2.61, "lower_mark_eV": -5.1, "upper_mark_eV": -0.4}, "Ni 3d": {"electrons_per_atom": 8.8, "centre_eV": -2.12, "lower_mark_eV": -4.0, "upper_mark_eV": -0.8}, "Ir 5d": {"electrons_per_atom": 8.1, "centre_eV": -3.34, "lower_mark_eV": -5.2, "upper_mark_eV": -0.9}}, "states_at_the_fermi_level_per_eV_per_atom": 0.88, "mean_states_per_eV_per_atom_in_ranges_from_the_fermi_level": {"−1.5 to 0 eV": 1.21, "−0.3 to 0 eV": 0.74, "0 to 0.3 eV": 0.97, "0 to 1.5 eV": 0.79}, "shares_at_the_fermi_level_percent": {"Ni 3d": 34, "Ir 5d": 28, "Sc 3d": 22, "the rest": 16}, "states_at_the_fermi_level_per_eV_per_atom_of_its_element": {"Sc 3d": 0.58, "Ni 3d": 0.91, "Ir 5d": 0.73}}, "structure": {"cell": {"a": 4.817, "b": 5.252, "c": 7.076}, "sites": [["Sc", "4e", 0, 0.25, 0.6214], ["Ni", "4c", 0.25, 0.25, 0.25], ["Ir", "4a", 0, 0, 0]], "relaxed_in": "r²SCAN", "starting_structure": "a calculated one from the Alexandria database"}, "ground_state": {"method": "r²SCAN", "program": "our DFT code", "energy_above_hull_meV_per_atom": 20, "magnetic_order": "none"}, "notes_on_the_results": {"notes": ["Within 1.5 eV of the Fermi level the density of states, per eV and atom and averaged over about 0.1 eV, is highest (2.31) at −1.25 eV. It stays above half of that from −1.53 to −0.98 eV, which reaches beyond those 1.5 eV. Within 1.5 eV of the Fermi level it is lowest (0.41) at +0.85 eV."]}, "run_times": {"this_property": ["Our DFT code, r²SCAN single point with density of states (6 atoms, 9×9×9 k-mesh, 17×17×17 k-mesh for the density of states): 24 s on 16 vCPUs (AMD EPYC)."]}}